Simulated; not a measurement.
{"conductor": "RuAl (CsCl type)", "space_group": "Pm-3m (221)", "shape": "a free-standing (111) film with both faces ending in Al", "atoms_in_the_bare_cut's_repeat": "Al5Ru4", "cover_on_the_upper_face": "F", "nominal_thickness_nm_at_r²SCAN's_lattice": 0.78, "series": ["The (111) films of RuAl (CsCl type) with both faces ending in Al, with F on the upper face", "Covers on the 0.78 nm (111) film of RuAl (CsCl type) with both faces ending in Al"], "about": "The ballistic conductance counts the channels that are open along the current, with the atoms at rest. It's the most that this perfect periodic structure could pass, with ideal contacts, and isn't a resistivity: a real line conducts far less once it's longer than a mean free path, and roughness can scatter its surface's states most.", "method": "Plane-wave PAW DFT in VASP, in r²SCAN, PBEsol and RPBE, at 450 eV, with the datasets F, Al and Ru_pv, about 13 Å of vacuum and no dipole correction. The structure is r²SCAN's, and in PBEsol and RPBE it's scaled evenly to that method's own bulk volume, without being relaxed again. The self-consistent run, which gives the work function, has a Gaussian smearing of 0.06 eV, and k-points that span 60 Å or more. In its fixed potential we took the bands and their slopes at 871 k-points in r²SCAN, on a mesh that is 2 times as fine near the Fermi level. Our own script then continued each level linearly across its cell of that mesh, found the chemical potential at 300 K, and averaged the number of open channels over the electrons' energies. The bulk's values are calculated likewise, along the same direction. The nominal thickness is that of a layer that holds the conductor's atoms at the bulk's mean volume for an atom. The adsorption energy is over the bare film and half of a molecule of F2, at 0 K and with no zero-point energy, so a negative one binds. 1 fΩ m² is 10⁻¹⁵ Ω m², and one quantum is 77.5 µS.", "structure_found_by": "It's a flat cut through the crystal. It keeps r²SCAN's bulk lattice along its plane, in the shortest repeat. PBEsol relaxed all its atoms, both as cut and from a shaken start with no symmetry. The shaken one ended no lower, to within 5 meV, so r²SCAN then relaxed the other. Longer repeats and other packings weren't searched, so it needn't be the lowest form, and a real film might reconstruct or break up. One F atom in each repeat was then set on the upper face at 6 places in turn, and the whole film was shaken and relaxed in PBEsol. Those ended up to 0.12 eV apart, and r²SCAN relaxed the lowest, in any symmetry that it nearly had and that cost it no energy. It did the same for the next that was over 0.02 eV higher, and this is the lower of the two. Other coverages, other orders and starts beneath the face weren't tried. The cover has one atom in each repeat of the bare film, or 6.5 per nm². It's perfectly ordered, so it changes the bands but scatters nothing. Its atoms lie 4.2 Å apart, in rows that are 3.7 Å apart and run at 0° to [10-1] and 90° to [1-21]. r²SCAN's relaxation has 0.1 eV of smearing, and k-points that span 40 Å or more. With those it also tried a start with parallel moments and one with mixed signs. No moment of 0.1 μB stayed that lowers the cell by 3 meV, so the final runs start with no spin.", "tests": "Our sums gave free electrons' exact conductance within 1% in one, two and three dimensions, but they can miscount at a node or a small gap, usually upwards, unless the mesh there is very fine. Several metals' bulk conductances are within about 1% of those that a second code, our DFT code, gave by another method, and CoSi's and CuAl2's within 3%. A finer mesh moved most tested bulks' by at most about 1%. In seven films, of Cu, Ru, Mo, NiAl, MoP, CoSi and NbAs, a cutoff of 600 eV, 5 Å more vacuum, denser k-points or a finer mesh for the bands moved r²SCAN's conductance by at most 1.1%, its excess energy by 0.4% and its work function by 0.03 eV (0.7%). ", "lab_check": "The conductance hasn't been checked against measurements. The work functions missed our check, on 24 clean faces of ten elements, in films of 1.5 nm or more, against Derry, Kern and Worth's recommended values (as arXiv:1902.07811 quotes them). On average r²SCAN's were 0.28 eV (5.9%) off, PBEsol's 0.20 eV (4.2%) and RPBE's 0.41 eV (8.7%), mostly too low, where our mark was 5%. Their changes between faces were 38 to 43% off, against a mark of 35%, though about 89% had the right sign.", "results": {"r²SCAN": {"ballistic_conductance_along": {"[10-1]": {"in_quanta_of_2e2_over_h_per_nm_of_width": 5.81, "per_area_of_the_cross_section_per_fOhm_m2": 0.581, "the_bulk's_per_fOhm_m2": 1.36, "over_the_bulk's": 0.427, "over_the_bare_film's": 1.15, "quanta_with_the_chemical_potential_shifted_by_eV": {"-0.2": 5.61, "-0.1": 5.3, "+0.1": 5.82, "+0.2": 5.64}, "conductivity_over_the_bulk's_if_all_states_had_one_lifetime": 0.253}, "[1-21]": {"in_quanta_of_2e2_over_h_per_nm_of_width": 6.22, "per_area_of_the_cross_section_per_fOhm_m2": 0.622, "the_bulk's_per_fOhm_m2": 1.37, "over_the_bulk's": 0.455, "over_the_bare_film's": 1.24, "quanta_with_the_chemical_potential_shifted_by_eV": {"-0.2": 6.02, "-0.1": 5.62, "+0.1": 6.07, "+0.2": 5.89}, "conductivity_over_the_bulk's_if_all_states_had_one_lifetime": 0.288}}, "density_of_states_at_the_chemical_potential_per_eV_and_atom_of_the_conductor": 0.544, "the_bulk's_density_of_states": 0.773, "mean_of_the_two_faces'_work_functions_eV": 5.07, "adsorption_energy_eV_per_atom": -4.31}, "PBEsol": {"lengths_scaled_by": 0.9978, "ballistic_conductance_along": {"[10-1]": {"in_quanta_of_2e2_over_h_per_nm_of_width": 5.72, "per_area_of_the_cross_section_per_fOhm_m2": 0.573, "the_bulk's_per_fOhm_m2": 1.37, "over_the_bulk's": 0.419, "over_the_bare_film's": 1.08, "quanta_with_the_chemical_potential_shifted_by_eV": {"-0.2": 6.89, "-0.1": 5.91, "+0.1": 5.73, "+0.2": 5.75}, "conductivity_over_the_bulk's_if_all_states_had_one_lifetime": 0.228}, "[1-21]": {"in_quanta_of_2e2_over_h_per_nm_of_width": 6.17, "per_area_of_the_cross_section_per_fOhm_m2": 0.619, "the_bulk's_per_fOhm_m2": 1.37, "over_the_bulk's": 0.45, "over_the_bare_film's": 1.16, "quanta_with_the_chemical_potential_shifted_by_eV": {"-0.2": 7.28, "-0.1": 6.45, "+0.1": 6.04, "+0.2": 6.1}, "conductivity_over_the_bulk's_if_all_states_had_one_lifetime": 0.258}}, "density_of_states_at_the_chemical_potential_per_eV_and_atom_of_the_conductor": 0.627, "the_bulk's_density_of_states": 0.794, "mean_of_the_two_faces'_work_functions_eV": 5.07, "adsorption_energy_eV_per_atom": -4.05}, "RPBE": {"lengths_scaled_by": 1.0125, "ballistic_conductance_along": {"[10-1]": {"in_quanta_of_2e2_over_h_per_nm_of_width": 5.7, "per_area_of_the_cross_section_per_fOhm_m2": 0.563, "the_bulk's_per_fOhm_m2": 1.33, "over_the_bulk's": 0.424, "over_the_bare_film's": 1.09, "quanta_with_the_chemical_potential_shifted_by_eV": {"-0.2": 6.66, "-0.1": 5.65, "+0.1": 5.69, "+0.2": 5.65}, "conductivity_over_the_bulk's_if_all_states_had_one_lifetime": 0.241}, "[1-21]": {"in_quanta_of_2e2_over_h_per_nm_of_width": 6.1, "per_area_of_the_cross_section_per_fOhm_m2": 0.602, "the_bulk's_per_fOhm_m2": 1.33, "over_the_bulk's": 0.452, "over_the_bare_film's": 1.17, "quanta_with_the_chemical_potential_shifted_by_eV": {"-0.2": 7.0, "-0.1": 6.1, "+0.1": 5.95, "+0.2": 5.96}, "conductivity_over_the_bulk's_if_all_states_had_one_lifetime": 0.272}}, "density_of_states_at_the_chemical_potential_per_eV_and_atom_of_the_conductor": 0.635, "the_bulk's_density_of_states": 0.855, "mean_of_the_two_faces'_work_functions_eV": 4.94, "adsorption_energy_eV_per_atom": -3.85}}, "agreement_on_the_conductance_per_area": {"[10-1]": {"range_across_methods_as_percent_of_their_mean": 3, "it_is": "below the bulk's in every method"}, "[1-21]": {"range_across_methods_as_percent_of_their_mean": 3, "it_is": "below the bulk's in every method"}}, "inside_the_film": {"about": "In r²SCAN. The shares of the conductance along [10-1] weigh each state by its projections on the atoms' spheres, which favour d orbitals.", "layers": 9, "spacings_of_the_top_layers_in_the_bulk_and_here_A": [[0.861, 0.714], [0.861, 0.938], [0.861, 0.825]], "the_cover": {"atoms_per_nm2": 6.5, "height_over_the_conductor's_highest_atom_A": 1.26, "bonds_within_1.25_times_its_shortest_A": {"Al": [1.71]}, "percent_of_the_conductance": 1.4}, "percent_of_the_conductance_by_layer_from_the_top": [["Al", 2.0], ["Ru", 30.0], ["Al", 1.3], ["Ru", 15.3], ["Al", 0.7], ["Ru", 15.0], ["Al", 1.0], ["Ru", 30.4], ["Al", 2.9]]}, "structure_in_r²SCAN": {"repeat_A": [[4.2186, 0.0, 0.0], [2.1093, 3.6534, 0.0]], "currents'_directions": {"[10-1]": [1.0, 0.0, 0.0], "[1-21]": [0.0, -1.0, 0.0]}, "atoms_A": [["Al", 2.241, 1.156, 7.64], ["Ru", 4.354, 2.371, 8.281], ["Al", 0.136, -0.065, 9.237], ["Ru", 2.243, 1.154, 10.081], ["Al", 4.357, 2.369, 10.92], ["Ru", 0.133, -0.063, 11.787], ["Al", 2.217, 1.17, 12.613], ["Ru", 4.362, 2.367, 13.55], ["Al", 0.073, -0.028, 14.265], ["F", 3.193, 3.041, 15.52]]}, "run_times": ["r²SCAN relaxation of a bulk crystal, in VASP, 3 runs (1 to 2 atoms): 12 to 28 s each on 16 vCPUs (AMD EPYC).", "r²SCAN bands of a bulk crystal, in VASP (2 atoms): 431 s on 16 vCPUs (Intel Xeon).", "PBEsol relaxation of a bulk crystal, in VASP, 4 runs (1 to 2 atoms): 6 to 12 s each on 16 vCPUs (AMD EPYC, Intel Xeon).", "PBEsol bands of a bulk crystal, in VASP (2 atoms): 132 s on 16 vCPUs (Intel Xeon).", "RPBE relaxation of a bulk crystal, in VASP, 4 runs (1 to 2 atoms): 6 to 16 s each on 16 vCPUs (AMD EPYC).", "RPBE bands of a bulk crystal, in VASP (2 atoms): 176 s on 16 vCPUs (Intel Xeon).", "PBEsol relaxation of a film, in VASP, 10 runs (9 to 10 atoms): 53 to 1,332 s each on 16 vCPUs (AMD EPYC, Intel Xeon).", "r²SCAN relaxation of a film, in VASP, 3 runs (9 to 10 atoms): 207 to 744 s each on 16 vCPUs (AMD EPYC, Intel Xeon).", "r²SCAN single point of a film, in VASP, 7 runs (9 to 10 atoms): 152 to 641 s each on 16 vCPUs (AMD EPYC, Intel Xeon).", "r²SCAN bands of a film, in VASP, 2 runs (9 to 10 atoms): 3,123 to 5,708 s each on 16 vCPUs (AMD EPYC).", "r²SCAN single point of a bulk crystal, in VASP, 2 runs (1 to 2 atoms): 20 to 91 s each on 16 vCPUs (AMD EPYC).", "PBEsol bands of a film, in VASP, 2 runs (9 to 10 atoms): 1,293 to 1,676 s each on 16 vCPUs (AMD EPYC).", "PBEsol single point of a bulk crystal, in VASP, 2 runs (1 to 2 atoms): 5 to 25 s each on 16 vCPUs (AMD EPYC, Intel Xeon).", "RPBE bands of a film, in VASP, 2 runs (9 to 10 atoms): 1,613 to 1,916 s each on 16 vCPUs (AMD EPYC).", "RPBE single point of a bulk crystal, in VASP, 2 runs (1 to 2 atoms): 37 to 47 s each on 16 vCPUs (AMD EPYC).", "PBEsol relaxation of a film, in VASP, which ended unfinished (10 atoms): 1,798 s on 16 vCPUs (Intel Xeon).", "r²SCAN relaxation of a molecule, in VASP, 2 runs (2 atoms): 22 to 31 s each on 16 vCPUs (AMD EPYC).", "r²SCAN single point of a molecule, in VASP (2 atoms): 42 s on 16 vCPUs (AMD EPYC).", "PBEsol single point of a film, in VASP (9 atoms): 65 s on 16 vCPUs (AMD EPYC).", "PBEsol relaxation of a molecule, in VASP, 2 runs (2 atoms): 6 to 47 s each on 16 vCPUs (AMD EPYC).", "PBEsol single point of a molecule, in VASP (2 atoms): 12 s on 16 vCPUs (AMD EPYC).", "RPBE single point of a film, in VASP (9 atoms): 64 s on 16 vCPUs (AMD EPYC).", "RPBE relaxation of a molecule, in VASP, 2 runs (2 atoms): 8 to 17 s each on 16 vCPUs (AMD EPYC).", "RPBE single point of a molecule, in VASP (2 atoms): 12 s on 16 vCPUs (AMD EPYC)."]}